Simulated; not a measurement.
{"formula": "Hf2CuGe", "space_group": "P2_1/m", "property": "relaxed structure and formation energy", "method": {"name": "r²SCAN", "program": "dft", "known_error": "On alloys and other crystals with few anions or none in our tests, it missed measured formation enthalpies by 0.05 eV per atom and volumes by 1.5% on average. Its competing phases and elements may have used any of our builds. Put on one zero, their energies agreed within 0.13 meV per atom in nine of ten, but about one magnetic run in fifty ended in another state."}, "notes": ["A learned potential took the relaxation's first steps, and DFT finished it. No distortion of lower symmetry was looked for, except any that an order of spins or orbitals brings, so the crystal may be unstable against one.", "The values with spin–orbit coupling rest on a further run, with no atom moved. All the others leave it out.", "The hull is built from a list of measured and predicted phases of these elements, in the same method. Most of those were relaxed by a learned potential and then loosely by DFT, which in a few left the potential's cell as it was.", "In our tests the cohesive energies of 22 transition metals missed by 0.4 eV per atom on average, and a compound carries its elements' errors in proportion.", "The states at the Fermi level are averaged over about 0.1 eV.", "A label such as Hf1 counts that element's sites, in the structure's order.", "The formation energy is relative to hcp Hf, fcc Cu and diamond Ge.", "Our list of phases has no other structure of this formula, so none was compared."], "values": {"formation_energy_eV_per_atom": -0.51, "energy_above_hull_meV_per_atom": 50, "cohesive_energy_eV_per_atom": 5.63, "band_gap_eV": 0.0, "states_at_fermi_level_per_eV_per_atom": 0.73, "unenhanced_sommerfeld_coefficient_mJ_per_K2_per_mol_of_atoms": 1.71, "density_g_per_cm3": 11.61, "volume_Å3_per_atom": 17.64, "magnetic_order": "none", "formation_energy_with_spin_orbit_eV_per_atom": -0.511, "band_gap_with_spin_orbit_eV": 0.0, "states_at_fermi_level_with_spin_orbit_per_eV_per_atom": 0.73, "dimensions_of_bonding": 3, "is_polar": false, "nearest_neighbours_Å": {"Cu–Ge": 2.42, "Hf–Cu": 2.72}, "neighbours": {"Hf1": "4 Cu (2 at 2.72, 1 at 2.74 and 1 at 2.95 Å), 3 Ge (2 at 2.78 and 1 at 2.93 Å) and 6 Hf (2 at 3.30, 2 at 3.37 and 2 at 3.49 Å)", "Hf2": "3 Cu (2 at 2.72 and 1 at 2.95 Å), 4 Ge (3 at 2.77 and 1 at 2.88 Å) and 9 Hf at 3.37 to 3.74 Å", "Cu": "2 Ge at 2.42 Å (101° apart) and 7 Hf (4 at 2.72, 1 at 2.74 and 2 at 2.95 Å)", "Ge": "2 Cu at 2.42 Å (101° apart) and 7 Hf at 2.77 to 2.93 Å"}, "shortest_distances_of_other_pairs_Å": {"Cu–Cu": 3.74, "Ge–Ge": 3.74}, "lowest_mixture_of_other_formulas": [{"formula": "Hf2Ge", "space_group": "I4/mcm", "share_of_atoms": 0.55, "formation_energy_eV_per_atom": -0.718, "structure_is_from": "the Materials Project"}, {"formula": "Hf3Cu4Ge2", "space_group": "P-62m", "share_of_atoms": 0.3, "formation_energy_eV_per_atom": -0.469, "structure_is_from": "the Materials Project"}, {"formula": "Hf2Cu7", "space_group": "C2/m", "share_of_atoms": 0.15, "formation_energy_eV_per_atom": -0.168, "structure_is_by_analogy": true}], "energy_above_that_mixture_meV_per_atom": 50}, "structure": {"cell": {"a": 5.327, "b": 3.736, "c": 7.577, "beta": 110.67}, "sites": [["Hf", "2e", 0.2042, 0.25, 0.4314], ["Hf", "2e", 0.2113, 0.25, 0.9221], ["Cu", "2e", 0.6535, 0.25, 0.2901], ["Ge", "2e", 0.6564, 0.25, 0.7899]], "relaxed_in": "r²SCAN", "before_relaxation": {"source": "a calculated one from the Alexandria database", "space_group": "P2_1/m", "cell": {"a": 5.364, "b": 3.786, "c": 7.525, "beta": 110.3}, "sites": [["Hf", "2e", 0.2018, 0.25, 0.431], ["Hf", "2e", 0.2077, 0.25, 0.9203], ["Cu", "2e", 0.6526, 0.25, 0.2904], ["Ge", "2e", 0.6567, 0.25, 0.7905]]}}, "notes_on_the_results": {"notes": ["No lower state came from starting with parallel or opposed spins."]}, "run_times": {"relaxation_and_ground_state": ["The learned potential PET-MAD, first guess at the structure, which DFT may not use (8 atoms): 12 s on 4 vCPUs (Intel Xeon).", "r²SCAN single point, 9 runs (8 atoms): from 16 s (240 k-points, light settings) to 37 s (240 k-points, spin-polarised, light settings) on 4 vCPUs (AMD EPYC), summing to 3.8 min.", "r²SCAN single point, 3 runs: from 12 s (8 atoms, 630 k-points) to 27 s (16 atoms, 120 k-points, spin-polarised, light settings) on 16 vCPUs (AMD EPYC), summing to 57 s.", "r²SCAN relaxation (8 atoms, 270 k-points, 6 steps): 17 s on 16 vCPUs (AMD EPYC).", "r²SCAN single point with band energies (8 atoms, 324 k-points, bands at 416 k-points): 17 s on 16 vCPUs (AMD EPYC).", "r²SCAN single point with density of states (8 atoms, 150 k-points, 1,200-point k-mesh for the density of states): 18 s on 16 vCPUs (AMD EPYC).", "r²SCAN+SOC single point with density of states (8 atoms, 150 k-points, 1,200-point k-mesh for the density of states): 54 s on 16 vCPUs (AMD EPYC).", "Together these used 60 vCPU-minutes."]}}